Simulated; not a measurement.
{"formula": "Sr3Rh7Cu2", "space_group": "R-3m", "property": "orbital make-up of the electronic states", "method": {"name": "r²SCAN, with Löwdin's projections of the states", "program": "our DFT code", "known_error": "In our tests on 61 crystals, our DFT code and VASP agreed within 0.05 eV on a centre and 1 point on a share nine times in ten, but another choice of orbitals often changes a share by 10 to 60% of itself, and typically moves a centre by 0.1 eV, or by 0.3 for an early metal's d and 0.7 for a metal's p."}, "notes": ["Our DFT code projects the states on free atoms' orbitals, made orthogonal by Löwdin's method, and our own script averages over energy, so counts and shares are approximate.", "A shell's centre is the mean energy of the middle 80% of its filled states, over all its element's atoms, and its marks are the means around their 10% and 90% points. Its count includes its share of the bonds, so a formally empty shell has one too.", "Energies are from the Fermi level, and states are counted down to −12 eV. A shell may have gaps between its marks, so its centre is a mean and needn't be a level. Weight in a distant band can pull a mark far out, and the centre too.", "Densities of states are of both spins, and are converged to about 5%, except beside narrow peaks and in dips. Those at the Fermi level are averaged over about 0.1 eV, so beside a steep edge they take in its tail.", "The rest of the states lies in shells that aren't named, such as most elements' outer s, or in no orbital, as between the atoms. Most metals' empty p shells aren't projected on, so their neighbours' counts and shares take in part of that weight.", "The empty d shell of Sr is projected on for the shares, and not for the counts.", "The d shell of Sr is wide enough to take in part of the neighbours' states, so its weight at the Fermi level can be too high."], "caution": "The crystal's structure or ground state is in some doubt; see the notes after the results.", "structure": {"cell": {"a": 5.363, "c": 25.723}, "sites": [["Sr", "3a", 0, 0, 0], ["Sr", "6c", 0, 0, 0.1401], ["Rh", "3b", 0, 0, 0.5], ["Rh", "18h", 0.1658, 0.8342, 0.2536], ["Cu", "6c", 0, 0, 0.3338]], "relaxed_in": "r²SCAN", "starting_structure": "a calculated one from the Alexandria database"}, "values": {"filled_shells": {"Rh 4d": {"electrons_per_atom": 8.5, "centre_eV": -2.07, "lower_mark_eV": -3.9, "upper_mark_eV": -0.5}, "Cu 3d": {"electrons_per_atom": 9.7, "centre_eV": -2.67, "lower_mark_eV": -3.7, "upper_mark_eV": -1.3}}, "states_at_the_fermi_level_per_eV_per_atom": 0.75, "mean_states_per_eV_per_atom_in_ranges_from_the_fermi_level": {"−1.5 to 0 eV": 1.53, "−0.3 to 0 eV": 1.0, "0 to 0.3 eV": 0.76, "0 to 1.5 eV": 0.52}, "shares_at_the_fermi_level_percent": {"Rh 4d": 80, "Cu 3d": 6, "Sr 4d": 6, "the rest": 9}, "states_at_the_fermi_level_per_eV_per_atom_of_its_element": {"Sr 4d": 0.17, "Rh 4d": 1.02, "Cu 3d": 0.25}}, "ground_state": {"method": "r²SCAN", "program": "our DFT code", "energy_above_hull_meV_per_atom": 9, "magnetic_order": "antiferromagnetic", "kind_of_order_is_decided_in_this_method": false}, "notes_on_the_results": {"notes": ["Within 1.5 eV of the Fermi level the density of states, per eV and atom and averaged over about 0.1 eV, is highest (1.89) at the lower end of that range. Within 1.5 eV of the Fermi level it is lowest (0.38) at +1.20 eV.", "The remaining notes are on the crystal's structure and ground state.", "The magnetic order is undecided, since the lowest states are too close to rank with confidence. DFT often gives a metal weak moments that the real one lacks, so this one's may not be real.", "The ground state leaves out spin–orbit coupling, which is strong on Rh, and can change or remove the moments, and with them the order and any gap."]}, "run_times": {"this_property": ["Our DFT code, r²SCAN single point with density of states, 2 runs (12 atoms, 8×8×8 k-mesh, 15×15×15 k-mesh for the density of states, spin-polarised): 4.3 to 4.5 min each on 16 vCPUs (AMD EPYC).", "Of these, the runs added for the analysis of the shells (methods run: r²SCAN) used 69 vCPU-minutes.", "Of these, the runs added for the analysis of the Fermi level (methods run: r²SCAN) used 72 vCPU-minutes.", "A calculation may also rest on runs that weren't added for it."]}}